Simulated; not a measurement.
{"formula": "Np2Cl8F", "space_group": "P-1", "property": "refractive index and optical absorption", "method": {"name": "r²SCAN+rVV10 by independent particles, moved to HSE06's gap, without excitons, local fields, phonons or spin–orbit coupling", "program": "dft"}, "notes": ["Coordinates of k are in the reciprocal axes of the conventional cell.", "The remaining notes are on the crystal's structure and ground state.", "A partly filled 5f shell has several states in r²SCAN, and a calculation can end in one that is up to 0.1 eV per atom above the lowest, with another gap and another ranking of the magnetic orders. An order of the 5f electrons can distort a crystal far more here than it really does: in our tests it strained a cubic one by 3.5%.", "The ground state's moments on neptunium are the spins alone, without the orbital moments that spin–orbit coupling brings. The real moments on neptunium, and their order, may be quite different, or they may vanish.", "r²SCAN puts the filled 5f levels of neptunium too high and the empty ones too low, so the real gap may be much wider than r²SCAN's, as it was by 1.5 to 2 eV in our tests of three dioxides.", "r²SCAN+rVV10 can choose the wrong magnetic order, or give one to a crystal that really has none."], "caution": "Some of these results are doubtful; see the notes after them.", "values": {"refractive_index_at_589_nm": null, "onset_of_direct_absorption_at_1_per_μm_eV": null}, "structure": {"cell": {"a": 6.961, "b": 7.008, "c": 7.331, "alpha": 70.67, "beta": 87.89, "gamma": 68.7}, "sites": [["Np", "2i", 0.0102, 0.1829, 0.2009], ["Cl", "2i", 0.0821, 0.1576, 0.5707], ["Cl", "2i", 0.1111, 0.524, 0.1733], ["Cl", "2i", 0.3568, 0.6149, 0.7702], ["Cl", "2i", 0.3849, 0.9672, 0.223], ["F", "1a", 0, 0, 0]], "relaxed_in": "r²SCAN+rVV10", "starting_structure": "a calculated one from the Alexandria database"}, "ground_state": {"method": "r²SCAN+rVV10", "program": "dft", "energy_above_hull_meV_per_atom": 61, "magnetic_order": "ferromagnetic", "kind_of_order_is_decided_in_this_method": false}, "notes_on_the_results": {"notes": ["The unshifted direct gap is under 0.15 eV. The dipoles grow as one over that gap, and a shift doesn't shrink them, so the absorption near the edge can be far too high. So none of the figures in these notes is given as a value.", "Optical spectrum by independent particles, in the DFT code with r²SCAN+rVV10, without excitons, local fields, phonons or spin–orbit coupling. Every transition is moved up by 0.22 eV, which makes the least direct gap 0.31 eV, as in HSE06. The band gap in HSE06 is 0.22 eV, and without phonons nothing is absorbed between the two.", "The transition across r²SCAN+rVV10's least direct gap, at a point near k = (0.34, 0.48, 0.19), is weak: its Kane energy 2|p|²/m is 0.02 eV, as a mean over polarisations. No transition at that point up to 3.0 eV higher has a mean Kane energy of 1 eV. But absorption is strong just above that gap, from transitions at other k-points, so this one doesn't describe the edge, which is given no Kane energy.", "Averaged over polarisations, absorption reaches 1 per μm (10⁴ cm⁻¹) at 0.31 eV, which is 0.08 eV above the band gap of 0.22 eV, and 10 per μm at 0.33 eV. At 589 nm (2.10 eV) it is 8.4 per μm.", "Some polarisation reaches 1 per μm at 0.31 eV, and each has done so by 1.00 eV. But they don't all reach it at once until 1.54 eV, so no spread is given.", "Up to 7 eV, the mean ε₂, smoothed by 0.1 eV, has peaks of 2.3 at 3.4 eV, 2.7 at 4.9 eV and 1.9 at 5.6 eV.", "With the ions held, the mean permittivity is 11.29 in the static limit, for a long-wave index of 3.36 and a birefringence of 2.547. At 589 nm the mean refractive index is 2.19 (1.81 at 33° from b, 2.17 at 50° from c and 2.54 at 35° from a), with a birefringence of 0.725. That photon's energy lies above the direct gap, so the index there is the real part of a complex one, and can change fast with the wavelength. The mean index doesn't rise from 656 nm to 486, where it is 2.15 and 2.07, so it has no Abbe number.", "Sunlight (AM1.5G) offers 69.0 mA/cm² above the band gap of 0.22 eV, of which a film 500 nm thick on a mirror, with no reflection at its front, absorbs 55.2 by direct transitions. With only the radiative loss of a perfect absorber with that gap, the film's efficiency would be 1.5%.", "The shift exceeds the gap that it corrects, so the strength of the absorption near the edge is uncertain. In a magnet one shift for all transitions is crude, and those within an ion's own shell, which colour many such crystals, are missing. Local fields would lower the index and the absorption most for light polarised perpendicular to its layers. With Np, spin–orbit coupling could lower the edge by anything from almost nothing to about 1.2 eV, and no value from this spectrum is corrected for that. If p, d or f levels of Np form a band edge, spin–orbit coupling mixes them, which can brighten a weak or forbidden transition, though not one that parity forbids, and can shrink the spread between polarisations. r²SCAN+rVV10 misplaces the f levels of Np, so the transitions from or to them are unreliable.", "The remaining notes are on the crystal's structure and ground state.", "The crystal's relaxation began in space group C2/m with 11 atoms in the primitive cell, and didn't keep that symmetry.", "The magnetic order is undecided, since the lowest states are too close to rank with confidence."], "on_the_method": {"known_error": "Our tests don't cover a spectrum that fails its checks."}}, "run_times": {"this_property": ["HSE06 single point with band energies, 3 runs (11 atoms, 3×3×3 k-mesh, spin-polarised): from 11 min (bands at 7 k-points) to 15 min (bands at 11 k-points) on 16 vCPUs, summing to 38 min.", "PBEsol+U single point, 2 runs (11 atoms, 8 k-points, spin-polarised): 9 to 69 s each on 4 vCPUs (Intel Xeon).", "PBEsol+U search for the lowest filling of the orbitals (11 atoms, 8 k-points, spin-polarised, light settings): 1.7 min on 4 vCPUs (Intel Xeon).", "r²SCAN+rVV10 single point with independent-particle optics, 2 runs (11 atoms, 336 k-points, spin-polarised): 3.4 min (1 k-point for the optics, 39 empty bands) and 22 min (80 empty bands, k·p interpolation between the k-points) on 16 vCPUs (AMD EPYC).", "Together these used 17 vCPU-hours."]}}